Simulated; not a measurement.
{"title": "Cl* + H* → HCl(g), at two bonded surface atoms (Ga–Cl and As–H) on GaAs(110)", "sort": "recombinative desorption", "process": "epitaxy on GaAs from the vapour, or its doping, pretreatment or contamination", "equation": "Cl* + H* → HCl(g)", "surface": "GaAs(110): unreconstructed, and the face of cleavage rather than the usual one of growth. It is clean but for the reacting site. The site is two bonded surface atoms (Ga and As), of which the first bears Cl and the second H. In the equation, * marks a group on the surface.", "series": [{"series": "recombinative desorption, as the reaction changes (crystal: GaAs; face: (110); cover of the other sites: none; site: two bonded surface atoms)", "what_changes": "the reaction", "here": "Cl* + H* → HCl(g), at two bonded surface atoms (Ga–Cl and As–H)"}, {"series": "recombinative desorption, as the crystal changes (reaction: Cl* + H* → HCl(g); face: (110); cover of the other sites: none; site: two bonded surface atoms)", "what_changes": "the crystal", "here": "GaAs, at two bonded surface atoms (Ga–Cl and As–H)"}, {"series": "recombinative desorption, as the face changes (reaction: Cl* + H* → HCl(g); crystal: GaAs; cover of the other sites: none)", "what_changes": "the face", "here": "(110), at two bonded surface atoms (Ga–Cl and As–H)"}, {"series": "recombinative desorption, as the site changes (reaction: Cl* + H* → HCl(g); crystal: GaAs; face: (110); cover of the other sites: none)", "what_changes": "the site", "here": "at two bonded surface atoms (Ga–Cl and As–H)"}], "method": {"slab": "The slab has 5 atomic layers, and was built at the bulk's r²SCAN+rVV10 lattice constants. Its lowest layer is held, as is the underside's ending of H. The top's reconstruction and cover were chosen, and weren't tested against others. For this record DFT relaxed all but the 24 held atoms of the slab's 74 (Ga₃₀As₃₀H₁₃Cl), in a periodic cell of 11.98 by 11.30 Å at 90° (1.35 nm²) that is 25 Å high.", "dft": "Plane-wave PAW DFT in our DFT code, with a cutoff of 510 eV (around which the plane waves fade out), a 2×2 mesh of k-points shifted from Γ by 0.5 and 0.5 of a step, Gaussian smearing of 0.02 eV and a dipole correction. Each gas is one molecule in a box, at the same cutoff. Structures were converged on r²SCAN+rVV10's own forces, to 0.03 eV/Å unless a doubt says otherwise, by our optimiser, in which a learned potential only chooses the next point. Each energy is then a single point with a search for lower electronic states, magnetic ones included. The values in HSE06-D3(BJ), rev-vdW-DF2, RPBE and ωB97M-V are such single points on r²SCAN+rVV10's structures, and not those methods' own minima or saddles. RPBE has no dispersion term, so can put a state that dispersion binds, as it does a large adsorbed molecule, far too high.", "search": "Paths were searched with the potential PET-MAD (PET-MAD-S 1.6, learned from r²SCAN without spin), with D3(BJ) added. From 1 choice of reacting atoms it relaxed 95 poses with the bonds half made, tried to climb from 1 of them to saddles, and drove the bonds from 10 other starts, and found 11 paths, repeats included. One of the lowest paths was then tried in DFT. Each saddle has a negative curvature in DFT, and was followed down on both sides. A lower path, or another reaction altogether, may exist.", "zero_point_terms": "They are harmonic, from the vibrations of 8 atoms at and around the reacting bonds, with all the others held. Each is for r²SCAN+rVV10's own states, and needn't suit a method whose value is between others.", "warnings": "The optimiser's points go through the program's interface for dynamics, which can warn of a trajectory's energy whenever the search jumps to an unrelated structure. A real change of electronic state at a given structure shows against its single point, and is then listed as a doubt."}, "known_errors": ["This sort of step missed our check against measurements. Against 6 measured barriers to the desorption of H₂ from Si, Ge and diamond, and of HCl and HBr from Ge, with zero-point terms added and the lowest of our mechanisms for each, r²SCAN+rVV10 was off by 0.33 eV on average (15% of their mean size), and too high in 4. On the same structures the error was 0.34 eV (15%) in HSE06-D3(BJ), 0.43 eV (19%) in rev-vdW-DF2, 0.49 eV (21%) in RPBE. Of 8 differences over 0.3 eV between those cases, r²SCAN+rVV10 had the right sign in 8, and was off by 0.63 eV (39%) on average. Most of the references rest on desorption peaks with an assumed prefactor, and are uncertain by about 15%. The largest misses, on diamond, are each for one mechanism. ", "In 94 random steps of this kind, a second search with two to four times the tries found a path more than 0.1 eV lower, or one with no barrier, in 6, where barriers averaged 1.0 eV. Six slower ones hadn't ended, and neither search can find a mechanism that wasn't among its routes.", "On our structures, mostly of non-metals, VASP's single points repeated 133 of r²SCAN+rVV10's barriers to 0.008 eV on average (1% of their mean size), and 159 reaction energies to 0.012 eV (1%). A finer k-mesh moved such values by under 0.01 eV on average (under 1%), and by 0.17 eV at most.", "Energies are electronic ones, extrapolated to no smearing, with no zero-point, thermal or entropy terms and no spin–orbit coupling. They hold for this slab and coverage, and the slab's size wasn't varied for this case."], "reacting_bonds": {"site_and_mechanism": "the two groups join and leave", "bonds_to_form": ["Cl74–H73"], "bonds_to_break": ["As2–H73"], "bonds_free_to_break_or_stay": ["Ga5–Cl74"]}, "outcome": "One saddle was found on the path.", "values": [{"quantity": "barrier", "definition": "The energy of the saddle less that of the surface before the step.", "eV": {"r²SCAN+rVV10": 1.36, "HSE06-D3(BJ)": 1.42, "rev-vdW-DF2": 1.27, "RPBE": 1.27, "ωB97M-V": 1.63}, "agreement": "The slab's 4 methods with dispersion span 0.36 eV, or 26% of r²SCAN+rVV10's value.", "zero_point_term_to_add_eV": {"r²SCAN+rVV10": -0.1}}, {"quantity": "reverse barrier", "definition": "The energy of the saddle less that of the path's end.", "eV": {"r²SCAN+rVV10": 0.37, "HSE06-D3(BJ)": 0.43, "rev-vdW-DF2": 0.4, "RPBE": 0.46, "ωB97M-V": 0.66}, "agreement": "The slab's 4 methods with dispersion span 0.29 eV, or 78% of r²SCAN+rVV10's value.", "zero_point_term_to_add_eV": {"r²SCAN+rVV10": -0.08}}, {"quantity": "reaction energy", "definition": "The energy of the products apart less that of the surface before the step. It's negative where the step releases energy. The surface after is the lowest of 2 relaxed forms.", "eV": {"r²SCAN+rVV10": 1.31, "HSE06-D3(BJ)": 1.35, "rev-vdW-DF2": 1.12, "RPBE": 0.72, "ωB97M-V": 1.32}, "agreement": "The slab's 4 methods with dispersion agree on the sign, and span 0.23 eV, or 18% of r²SCAN+rVV10's value. RPBE, without dispersion, has the same sign as r²SCAN+rVV10.", "zero_point_term_to_add_eV": {"r²SCAN+rVV10": -0.05}}, {"quantity": "reaction energy before anything leaves", "definition": "The energy of the path's end less that of the surface before the step.", "eV": {"r²SCAN+rVV10": 0.99, "HSE06-D3(BJ)": 0.99, "rev-vdW-DF2": 0.87, "RPBE": 0.82, "ωB97M-V": 0.98}, "agreement": "The slab's 4 methods with dispersion agree on the sign, and span 0.12 eV, or 12% of r²SCAN+rVV10's value. RPBE, without dispersion, has the same sign as r²SCAN+rVV10.", "zero_point_term_to_add_eV": {"r²SCAN+rVV10": -0.02}}, {"quantity": "desorption energy of what leaves", "definition": "The energy of the products apart less that of the path's end. It includes the surface's relaxation afterwards, and no barrier to it was searched for.", "eV": {"r²SCAN+rVV10": 0.33, "HSE06-D3(BJ)": 0.36, "rev-vdW-DF2": 0.25, "RPBE": -0.1, "ωB97M-V": 0.35}, "agreement": "The slab's 4 methods with dispersion agree on the sign, and span 0.11 eV, or 33% of r²SCAN+rVV10's value. RPBE, without dispersion, has the opposite sign to r²SCAN+rVV10.", "zero_point_term_to_add_eV": {"r²SCAN+rVV10": -0.04}}], "rate_constants": {"about": "log₁₀ of rates in s⁻¹ over one saddle at one site, by harmonic transition-state theory. Each takes its method's energies, and r²SCAN+rVV10's quantum vibrations of the atoms that the zero-point terms cover, with those under 50 cm⁻¹ raised to that. The spread is that of the methods with dispersion. It isn't the whole error, since tunnelling, other paths, anharmonic motion and the other atoms' entropy are left out. None is given where a barrier is too low for the theory, or from a molecule that the method binds by under 3kT. They haven't been checked against measurements, and aren't rates of growth or etching.", "tables": [{"of": "From the surface before the step over the saddle.", "rates": [{"celsius": 400, "log10_per_second": {"r²SCAN+rVV10": 3.4, "HSE06-D3(BJ)": 2.9, "rev-vdW-DF2": 4.1, "RPBE": 4.1, "ωB97M-V": 1.4}, "spread_in_decades": 2.7}, {"celsius": 550, "log10_per_second": {"r²SCAN+rVV10": 5.2, "HSE06-D3(BJ)": 4.8, "rev-vdW-DF2": 5.7, "RPBE": 5.7, "ωB97M-V": 3.5}, "spread_in_decades": 2.2}, {"celsius": 700, "log10_per_second": {"r²SCAN+rVV10": 6.4, "HSE06-D3(BJ)": 6.1, "rev-vdW-DF2": 6.9, "RPBE": 6.9, "ωB97M-V": 5.0}, "spread_in_decades": 1.9}]}, {"of": "Backwards from the path's end over the saddle. The molecule can desorb instead, so this doesn't rank gases by how readily they react.", "rates": [{"celsius": 400, "log10_per_second": {"r²SCAN+rVV10": 9.3, "HSE06-D3(BJ)": 8.9, "rev-vdW-DF2": 9.1, "RPBE": null, "ωB97M-V": 7.2}, "spread_in_decades": 2.1}, {"celsius": 550, "log10_per_second": {"r²SCAN+rVV10": 9.7, "HSE06-D3(BJ)": 9.3, "rev-vdW-DF2": null, "RPBE": null, "ωB97M-V": 8.0}}, {"celsius": 700, "log10_per_second": {"r²SCAN+rVV10": 10.0, "HSE06-D3(BJ)": 9.7, "rev-vdW-DF2": null, "RPBE": null, "ωB97M-V": 8.5}}]}]}, "states": {"about": "All of these are r²SCAN+rVV10's, unless a key names another method. An atom's number is its place in the cell, and a bonded neighbour is any atom within about 1.3 times the sum of the covalent radii, which at a saddle can be a mere contact. Energies count from the surface before the step, with any arriving gas far away. An imaginary wavenumber is from DFT's curvature along a direction that the optimiser's model gave, so its size is a lower limit. Stiff vibrations are the harmonic ones above 1300 cm⁻¹, of the atoms around the reacting bonds alone. A slab's gap and edges are those of the whole thin slab at its k-points, surface states and underside included, so they aren't the material's own. Those points omit Γ, so they can overstate even the slab's gap, and serve only to compare states. Where a molecule has no bound empty level, its LUMO is a state of its box. The dipole is the whole cell's, and is positive where its positive end is on top.", "in_order": [{"state": "the surface before the step", "is": "a minimum", "energy_eV": 0.0, "lengths_Å": {"Cl74–H73": 4.12, "As2–H73": 1.51, "Ga5–Cl74": 2.19}, "stiff_vibrations_per_cm": [2195], "bonded_neighbours_Å": {"As2": "H73 1.51, Ga4 2.43, Ga14 2.46, Ga5 2.53", "Ga5": "Cl74 2.19, As3 2.43, As17 2.45, As2 2.53", "H73": "As2 1.51", "Cl74": "Ga5 2.19"}, "bader_charges_e": {"As2": -0.29, "Ga5": 0.99, "H73": -0.2, "Cl74": -0.63}, "gap_eV": {"r²SCAN+rVV10": 1.8, "HSE06-D3(BJ)": 2.19}, "band_edges_from_the_vacuum_eV": {"r²SCAN+rVV10": {"highest_filled": -5.71, "lowest_empty": -3.91}, "HSE06-D3(BJ)": {"highest_filled": -5.9, "lowest_empty": -3.71}}, "dipole_e_Å": -0.3}, {"state": "the path's start", "is": "a minimum", "energy_eV": 0.0, "lengths_Å": {"Cl74–H73": 4.14, "As2–H73": 1.51, "Ga5–Cl74": 2.18}}, {"state": "the saddle", "is": "a saddle", "energy_eV": 1.36, "lengths_Å": {"Cl74–H73": 1.65, "As2–H73": 1.75, "Ga5–Cl74": 2.43}, "angles_deg": {"As2–H73–Cl74": 137, "Ga5–Cl74–H73": 69}, "imaginary_wavenumber_per_cm": 742, "bonded_neighbours_Å": {"As2": "H73 1.75, Ga4 2.41, Ga14 2.46, Ga5 2.46", "Ga5": "As17 2.41, As3 2.43, As2 2.46, Cl74 2.43", "H73": "Cl74 1.65, As2 1.75", "Cl74": "H73 1.65, Ga5 2.43"}, "bader_charges_e": {"As2": -0.67, "Ga5": 0.85, "H73": 0.2, "Cl74": -0.51}, "gap_eV": {"r²SCAN+rVV10": 1.79, "HSE06-D3(BJ)": 2.18}, "dipole_e_Å": -0.24}, {"state": "the path's end", "is": "a minimum", "energy_eV": 0.99, "lengths_Å": {"Cl74–H73": 1.29, "As2–H73": 3.25, "Ga5–Cl74": 2.83}, "stiff_vibrations_per_cm": [2882], "bonded_neighbours_Å": {"As2": "Ga4 2.42, Ga5 2.43, Ga14 2.46", "Ga5": "As17 2.42, As3 2.43, As2 2.43", "H73": "Cl74 1.29", "Cl74": "H73 1.29"}, "bader_charges_e": {"As2": -0.68, "Ga5": 0.73, "H73": 0.31, "Cl74": -0.3}, "gap_eV": {"r²SCAN+rVV10": 1.76, "HSE06-D3(BJ)": 2.15}, "dipole_e_Å": 0.1}, {"state": "the surface after the step", "is": "a minimum", "bonded_neighbours_Å": {"As2": "Ga5 2.42, Ga4 2.42, Ga14 2.47", "Ga5": "As17 2.41, As2 2.42, As3 2.42"}, "bader_charges_e": {"As2": -0.63, "Ga5": 0.68}, "gap_eV": {"r²SCAN+rVV10": 1.73, "HSE06-D3(BJ)": 2.12}, "band_edges_from_the_vacuum_eV": {"r²SCAN+rVV10": {"highest_filled": -5.48, "lowest_empty": -3.75}, "HSE06-D3(BJ)": {"highest_filled": -5.66, "lowest_empty": -3.54}}, "dipole_e_Å": -0.12}, {"state": "the leaving gas", "is": "a molecule of HCl", "lengths_Å": {"Cl74–H73": 1.28}, "stiff_vibrations_per_cm": [2971], "bonded_neighbours_Å": {"H73": "Cl74 1.28", "Cl74": "H73 1.28"}, "bader_charges_e": {"H73": 0.29, "Cl74": -0.29}, "homo_lumo_gap_eV": {"r²SCAN+rVV10": 7.77, "HSE06-D3(BJ)": 8.29}}]}, "structures": {"about": "Positions in Å of the reacting groups and the atoms that hold them, with the vacuum along +z. The slab is periodic in its plane, so two bonded atoms may be printed a cell apart. The minima and saddles are r²SCAN+rVV10's.", "the path's start": "As2 4.02 1.42 15.12; As3 8.00 1.10 15.52; Ga4 1.82 2.42 14.82; Ga5 6.19 2.70 15.26; Ga14 4.01 -0.12 13.20; As17 6.00 4.13 13.28; H73 3.86 0.47 16.28; Cl74 5.98 3.94 17.05", "the saddle": "As2 3.98 1.26 15.25; As3 7.98 1.14 15.48; Ga4 1.91 2.41 14.79; Ga5 6.06 2.55 15.00; Ga14 4.00 -0.20 13.27; As17 6.01 4.21 13.26; H73 4.55 1.91 16.77; Cl74 5.47 3.18 17.27", "the path's end": "As2 4.00 1.16 15.48; As3 8.00 1.14 15.48; Ga4 2.00 2.34 14.82; Ga5 6.01 2.40 14.90; Ga14 3.99 -0.05 13.34; As17 5.99 4.17 13.25; H73 5.25 3.09 17.78; Cl74 6.03 3.97 17.25"}, "run_times": ["relaxations with the learned potential PET-MAD and D3(BJ) (74 atoms): 25 s on 8 vCPUs (AMD EPYC).", "search for the step's paths with the learned potential PET-MAD and D3(BJ) (74 atoms): 431 s on 16 vCPUs (AMD EPYC).", "r²SCAN+rVV10 relaxation in our DFT code, with the learned potential PET-MAD choosing the steps, 3 runs (72 to 74 atoms): 61 to 194 s each on 16 vCPUs (AMD EPYC, Intel Xeon).", "r²SCAN+rVV10 single point in our DFT code, with a search for lower electronic states, 7 runs (72 to 74 atoms): 103 to 345 s each on 16 vCPUs (AMD EPYC, AMD EPYC 9755, Intel Xeon).", "r²SCAN+rVV10 search for saddles and their ends in our DFT code, with the learned potential PET-MAD choosing the steps (74 atoms): 748 s on 16 vCPUs (Intel Xeon).", "r²SCAN+rVV10 relaxation of a molecule in our DFT code, with the learned potential PET-MAD choosing the steps (2 atoms): 30 s on 8 vCPUs (Intel Xeon).", "r²SCAN+rVV10 single point of a molecule in our DFT code, with a search for lower electronic states (2 atoms): 25 s on 8 vCPUs (AMD EPYC 9755).", "rev-vdW-DF2 single point of a molecule in our DFT code, with a search for lower electronic states (2 atoms): 30 s on 8 vCPUs (AMD EPYC 9755).", "RPBE single point of a molecule in our DFT code, with a search for lower electronic states (2 atoms): 16 s on 8 vCPUs (Intel Xeon).", "HSE06-D3(BJ) single point of a molecule in our DFT code, with a search for lower electronic states (2 atoms): 30 s on 8 vCPUs (Intel Xeon).", "ωB97M-V single point of a molecule in our DFT code, with a search for lower electronic states (2 atoms): 56 s on 8 vCPUs (AMD EPYC 9755).", "rev-vdW-DF2 single point in our DFT code, with a search for lower electronic states (74 atoms): 109 s on 16 vCPUs (Intel Xeon).", "RPBE single point in our DFT code, with a search for lower electronic states (74 atoms): 97 s on 16 vCPUs (AMD EPYC).", "HSE06-D3(BJ) single point in our DFT code, with a search for lower electronic states (74 atoms): 21 s on one H100.", "ωB97M-V single point in our DFT code, with a search for lower electronic states (74 atoms): 55 s on one H100.", "rev-vdW-DF2 single points on 3 structures in our DFT code, with a search for lower electronic states (74 atoms): 262 s on 16 vCPUs (AMD EPYC).", "RPBE single points on 3 structures in our DFT code, with a search for lower electronic states (74 atoms): 271 s on 16 vCPUs (AMD EPYC).", "HSE06-D3(BJ) single points on 3 structures in our DFT code, with a search for lower electronic states (74 atoms): 60 s on one H100.", "ωB97M-V single points on 3 structures in our DFT code, with a search for lower electronic states (74 atoms): 168 s on one H100.", "r²SCAN+rVV10 force constants by finite differences in our DFT code, 4 runs (72 to 74 atoms): 640 to 802 s each on 16 vCPUs (AMD EPYC).", "r²SCAN+rVV10 force constants by finite differences in our DFT code (2 atoms): 41 s on 8 vCPUs (AMD EPYC 9755)."]}